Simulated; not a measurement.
{"formula": "Sc6NiCu5", "space_group": "Cmmm", "property": "Bader charges", "method": {"name": "r²SCAN, with Bader's analysis of the density", "program": "our DFT code", "known_error": "In our tests on over 100 crystals, our DFT code's and VASP's mean charges of an element differed by 0.01 e in the median, and by about 0.3 e at most, in perchlorates, where our DFT code's match a calculation with all the electrons."}, "notes": ["A Bader charge is not an oxidation state: in a salt it's usually smaller, and in an alloy it also counts how the atoms share the space.", "Our own script averages the atoms' charges, and gives any maximum of the density on a bond between two like atoms of a non-metal or metalloid to those atoms.", "Electrons between the atoms, as in an electride, count as an atom's unless the density has a maximum there."], "structure": {"cell": {"a": 4.551, "b": 13.652, "c": 6.456}, "sites": [["Sc", "4k", 0, 0, 0.2458], ["Sc", "8n", 0, 0.3353, 0.2479], ["Ni", "2b", 0.5, 0, 0], ["Cu", "2c", 0.5, 0, 0.5], ["Cu", "4i", 0, 0.1665, 0], ["Cu", "4j", 0, 0.1667, 0.5]], "relaxed_in": "r²SCAN", "starting_structure": "a calculated one from the Alexandria database"}, "values": {"mean_charges_e": {"Sc": 1.49, "Ni": -1.68, "Cu": -1.45}, "mean_basin_volumes_Å3": {"Sc": 11.5, "Ni": 22.4, "Cu": 21.9}}, "ground_state": {"method": "r²SCAN", "program": "our DFT code", "energy_above_hull_meV_per_atom": 0, "magnetic_order": "none"}, "run_times": {"this_property": ["Our DFT code, r²SCAN single point with Bader charges (12 atoms, 432 k-points): 82 s on 4 vCPUs (Intel Xeon)."]}}